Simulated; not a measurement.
{"formula": "DyRhGe2", "space_group": "Immm", "property": "electric field gradients and quadrupole couplings", "method": {"name": "r²SCAN", "program": "our DFT code", "known_error": "In our tests on 74 crystals, 83 quadrupole couplings of various elements lay typically 10% from the measured ones, and within 25% four times in five, though small ones can be far off."}, "notes": ["The gradients are for atoms at rest. Vzz is the tensor's principal value of largest size. A coupling is the size of eQVzz/h, for the isotope's tabulated quadrupole moment Q (Stone, IAEA, INDC(NDS)-0833, 2021). A site's number counts its element's sites in the structure's order.", "In our tests on five metals of lanthanides with 4f in the core, each relaxed in both codes, our DFT code's and VASP's gradients at atoms other than the lanthanide and Pt differed by up to a quarter, and small ones and their asymmetries by more.", "Any hyperfine field from the 4f moments of Dy is left out.", "The remaining notes are on the crystal's structure and ground state.", "Dy is calculated as trivalent, with its 4f electrons held in the core, so their moment and levels are left out. Its PAW file is pslibrary's, regenerated with an added f projector that was set by agreement with VASP."], "caution": "Some of these results are doubtful; see the notes after them.", "values": {"sites": {"Dy1": {"Vzz_1e21_V_per_m2": null}, "Dy2": {"Vzz_1e21_V_per_m2": null}, "Rh": {"Vzz_1e21_V_per_m2": -6.75, "asymmetry": 0.8}, "Ge1": {"Vzz_1e21_V_per_m2": -14.4, "asymmetry": 0.33, "Vzz_axis": "along b", "isotope": "73Ge", "quadrupole_coupling_size_MHz": 68.0, "highest_NQR_line_MHz": 11.2}, "Ge2": {"Vzz_1e21_V_per_m2": -5.79, "asymmetry": 0.58, "Vzz_axis": "along b", "isotope": "73Ge", "quadrupole_coupling_size_MHz": 27.4, "highest_NQR_line_MHz": 4.44}, "Ge3": {"Vzz_1e21_V_per_m2": 11.9, "asymmetry": 0.25, "Vzz_axis": "at 90° to its shortest bond (to Rh)", "isotope": "73Ge", "quadrupole_coupling_size_MHz": 56.6, "highest_NQR_line_MHz": 9.38}}}, "structure": {"cell": {"a": 4.263, "b": 8.846, "c": 15.866}, "sites": [["Dy", "4g", 0, 0.2357, 0], ["Dy", "4i", 0, 0, 0.2061], ["Rh", "8l", 0, 0.2481, 0.3536], ["Ge", "4i", 0, 0, 0.4214], ["Ge", "4j", 0.5, 0, 0.0774], ["Ge", "8l", 0, 0.3464, 0.1982]], "relaxed_in": "r²SCAN", "starting_structure": "a calculated one from the Open Quantum Materials Database"}, "ground_state": {"method": "r²SCAN", "program": "our DFT code", "energy_above_hull_meV_per_atom": 0, "magnetic_order_without_4f_moments": "none"}, "notes_on_the_results": {"notes": ["In 10²¹ V/m², Vzz comes out as +12.3 (asymmetry 0.78) at Dy1 and −5.07 (asymmetry 0.39) at Dy2. That isn't given as a value, since the 4f electrons are frozen as a round shell, which leaves out their own gradient.", "By Löwdin's projections, Ge1's p orbital along the axis of Vzz holds 1.06 electrons, and the two across it 0.86 each on average; Ge2's p orbital along the axis of Vzz holds 1.09 electrons, and the two across it 1.00 each on average; Ge3's p orbital along the axis of Vzz holds 0.81 electrons, and the two across it 0.99 each on average. These counts move charge from anions to cations, so they compare only between sites with like neighbours, and to about 0.03 electron. In our tests an imbalance of under 0.2 electron followed the gradient poorly.", "At Rh, a coarser mesh of k-points may change the gradient by up to a quarter, or by 0.04 × 10²¹ V/m² where it is small.", "The remaining notes are on the crystal's structure and ground state.", "Learned potentials relaxed some other structures of this formula and put them higher, and DFT didn't calculate them, so one may still be lower."]}, "run_times": {"this_property": ["Our DFT code, r²SCAN single point with electric field gradients, 2 runs (16 atoms): 16 s (288 k-points) and 23 s (640 k-points) on 16 vCPUs (AMD EPYC).", "Our DFT code, r²SCAN single point (16 atoms, 288 k-points): 22 s on 16 vCPUs (AMD EPYC).", "Together these used 16 vCPU-minutes."]}}